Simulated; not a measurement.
{"material": "amorphous Sc₀.₇Si₀.₃O₁.₆₅ on 4H-SiC", "family": "amorphous insulators on GaN and silicon carbide", "design": {"channel": "4H-SiC", "host": "Sc", "guest": "Si", "share": 0.3, "nitrogen": 0}, "what": "one cell of amorphous Sc₀.₇Si₀.₃O₁.₆₅", "formula": "Sc28O66Si12", "method": "Quenched from the melt with the learned potential PET-MAD, which also gave the vibrations, and relaxed with its cell in r²SCAN (our DFT code). The gap with vibrations is from one snapshot, so its difference from the gap at rest is noisy. A gap is at Γ. It passes over one filled level for every 20 anions, and up to as many empty ones that are spread over fewer than ten atoms. Our DFT code is version 0.2.0, and VASP is version 6.6.1, in our patched build r10. PET-MAD gives forces in two ways, as the gradient of its energy and by a quicker direct prediction, which needn't agree with it. This cell was quenched with the gradient, and the glasses in the method's own check against measurements with the direct forces. The optical permittivity is from r²SCAN in VASP.", "check_against_measurements": {"summary": "Barriers for holes were compared with 18 photoemission values from three groups, mostly of simple oxides on GaN. A change of insulator within one group's values was 0.63 eV off, against 1.03 eV for predicting no change, but among the metal oxides alone it was hardly better than predicting no change. Barriers for electrons failed the same check (1.6 eV off, no better than no change), and oxynitrides, the interface's own dipole and the other properties are unchecked.", "properties": {"barrier for holes": {"bar": "missed, with an error in a change of 0.63 eV, where 0.5 was allowed and predicting no change gives 1.03", "least_change_taken_as_resolved": "0.65 eV"}}, "failed": {"barrier for electrons": "an error in a change of 1.63 eV, against a bar of 0.50 and 1.60 for predicting no change"}}, "known_limit": "Against 12 measured cases on GaN and SiC, ten of this method's conduction edges were within about 0.8 eV, as often high as low. MgO's was about 3 eV too low, and that of an oxide of Al and Ti 1.5 eV too high. So a change in the barrier for electrons between insulators was no better than predicting none.", "caveats": ["By our own rule, a cell is partly crystallised if its cations' strongest Bragg peak is over half a perfect crystal's. Glassy ones have 0.15 to 0.4 of it, and some lie between.", "The hybrid's gaps of these glasses can miss those of real films by about 2 eV either way. Silica's is 9.9 eV against a measured 8.9 (Afanas'ev and Stesmans, 2000), and MgO's barriers on GaN are 2.3 eV for holes and 0.1 for electrons, against a measured 1.2 and 2.8 (Supardan and colleagues, 2019)."], "quench_ps": 13.8, "partly_crystallised": false, "density_g_cm3": 2.948, "optical_permittivity_zz": 3.109, "gap_ev": {"r2scan": 4.629, "hse06": 5.915, "dielectric_dependent_pbe0": 7.403, "dielectric_dependent_pbe0_with_vibrations": 7.048}, "cations": {"Sc": {"anions_around": 5.607, "median_bond_angstrom": 2.086}, "Si": {"anions_around": 4.0, "median_bond_angstrom": 1.632}}, "largest_force_left_ev_angstrom": 0.064, "structure_from_learned_potential": {"lattice_angstrom": [[11.417, 0.0, 0.0], [0.0, 11.417, 0.0], [0.0, 0.0, 11.417]], "sites_fractional": [["Si", 0.1541, 0.4248, 0.4215], ["Sc", 0.1041, 0.1964, 0.5218], ["Sc", 0.6498, 0.9514, 0.5468], ["Si", 0.5724, 0.215, 0.01], ["O", 0.449, 0.6815, 0.3832], ["Si", 0.2573, 0.3338, 0.7266], ["Si", 0.8854, 0.1218, 0.2188], ["Sc", 0.9941, 0.5567, 0.0365], ["O", 0.9257, 0.0412, 0.3302], ["O", 0.373, 0.0742, 0.2791], ["O", 0.9161, 0.4517, 0.6514], ["Si", 0.3034, 0.0372, 0.3955], ["O", 0.5189, 0.6981, 0.6494], ["Si", 0.6577, 0.6657, 0.654], ["O", 0.1552, 0.8638, 0.978], ["O", 0.3457, 0.9982, 0.8352], ["O", 0.9326, 0.9619, 0.9509], ["O", 0.2973, 0.8468, 0.6649], ["O", 0.1141, 0.5132, 0.5326], ["Sc", 0.8543, 0.5207, 0.7973], ["O", 0.9103, 0.5667, 0.4329], ["Sc", 0.8683, 0.1097, 0.6964], ["O", 0.7011, 0.8352, 0.0017], ["O", 0.9487, 0.4084, 0.9394], ["O", 0.8321, 0.2403, 0.2786], ["Si", 0.4203, 0.7795, 0.1011], ["Sc", 0.9332, 0.6779, 0.2718], ["Sc", 0.1508, 0.7721, 0.1346], ["O", 0.3108, 0.8973, 0.4175], ["Sc", 0.7879, 0.1777, 0.456], ["Sc", 0.605, 0.6774, 0.3224], ["O", 0.1258, 0.2989, 0.6823], ["O", 0.9253, 0.5166, 0.1986], ["O", 0.9006, 0.2044, 0.8356], ["O", 0.4918, 0.9475, 0.5975], ["O", 0.3196, 0.7344, 0.1898], ["Sc", 0.4197, 0.7992, 0.5239], ["O", 0.362, 0.1167, 0.5003], ["O", 0.3366, 0.2134, 0.7121], ["Sc", 0.3159, 0.1559, 0.9025], ["Sc", 0.167, 0.7108, 0.6348], ["O", 0.1, 0.8427, 0.7642], ["O", 0.6369, 0.3407, 0.0376], ["O", 0.6749, 0.5128, 0.3377], ["Sc", 0.2893, 0.5549, 0.9272], ["Sc", 0.9959, 0.8047, 0.9198], ["O", 0.6399, 0.8252, 0.4083], ["Sc", 0.7616, 0.9148, 0.3074], ["O", 0.4516, 0.5261, 0.853], ["O", 0.2917, 0.089, 0.0659], ["Sc", 0.2788, 0.8376, 0.849], ["O", 0.7326, 0.785, 0.621], ["O", 0.9832, 0.6631, 0.6285], ["O", 0.3354, 0.4214, 0.6467], ["O", 0.1644, 0.5928, 0.0385], ["Si", 0.6545, 0.4505, 0.4648], ["Sc", 0.0525, 0.2901, 0.8504], ["O", 0.6992, 0.6131, 0.7774], ["O", 0.7023, 0.5964, 0.0222], ["O", 0.6721, 0.5618, 0.5557], ["O", 0.9285, 0.9447, 0.6634], ["O", 0.0812, 0.8536, 0.5374], ["O", 0.1372, 0.1574, 0.9131], ["Sc", 0.6114, 0.4895, 0.9183], ["O", 0.4662, 0.239, 0.9228], ["Sc", 0.0943, 0.0395, 0.0417], ["Sc", 0.3952, 0.5802, 0.69], ["O", 0.2204, 0.5027, 0.3272], ["O", 0.253, 0.6443, 0.781], ["O", 0.7334, 0.3972, 0.8376], ["O", 0.5465, 0.7171, 0.139], ["O", 0.1635, 0.072, 0.3996], ["Sc", 0.0652, 0.922, 0.3527], ["O", 0.1115, 0.9394, 0.1893], ["Sc", 0.8972, 0.7954, 0.5564], ["Sc", 0.3431, 0.0211, 0.6608], ["O", 0.8966, 0.8231, 0.3847], ["Sc", 0.3975, 0.2895, 0.5337], ["O", 0.2993, 0.658, 0.5402], ["Sc", 0.771, 0.9916, 0.0001], ["O", 0.3774, 0.7402, 0.9708], ["O", 0.9475, 0.6409, 0.8844], ["O", 0.7534, 0.7396, 0.2098], ["Sc", 0.8733, 0.4118, 0.3283], ["O", 0.4422, 0.919, 0.1153], ["O", 0.9369, 0.1723, 0.5517], ["Si", 0.073, 0.9345, 0.6569], ["O", 0.2342, 0.3817, 0.8596], ["O", 0.9797, 0.7302, 0.0999], ["O", 0.1459, 0.0534, 0.6465], ["O", 0.5203, 0.1348, 0.1175], ["Si", 0.6852, 0.7215, 0.0818], ["O", 0.6932, 0.043, 0.4017], ["O", 0.2378, 0.3164, 0.4646], ["Sc", 0.276, 0.6624, 0.352], ["O", 0.1055, 0.735, 0.3092], ["O", 0.7209, 0.1, 0.6181], ["Sc", 0.8018, 0.2942, 0.9519], ["O", 0.9704, 0.1511, 0.1111], ["O", 0.7596, 0.3539, 0.4696], ["O", 0.6874, 0.1424, 0.9555], ["Si", 0.4048, 0.0544, 0.1436], ["O", 0.0334, 0.3521, 0.3953], ["O", 0.5318, 0.3839, 0.4892], ["Si", 0.9743, 0.5371, 0.5576], ["O", 0.7811, 0.0316, 0.1675]]}, "structure_after_r2scan": {"lattice_angstrom": [[11.478, -0.056, 0.129], [-0.056, 11.162, -0.073], [0.129, -0.073, 11.662]], "sites_fractional": [["Si", 0.1527, 0.4303, 0.4238], ["Sc", 0.1111, 0.1899, 0.5302], ["Sc", 0.651, 0.9511, 0.5437], ["Si", 0.5687, 0.2204, 0.01], ["O", 0.4471, 0.6812, 0.38], ["Si", 0.2565, 0.3298, 0.7299], ["Si", 0.8891, 0.1278, 0.2187], ["Sc", 0.9911, 0.5515, 0.0373], ["O", 0.925, 0.049, 0.3302], ["O", 0.3674, 0.071, 0.2781], ["O", 0.9159, 0.4365, 0.6485], ["Si", 0.3019, 0.0314, 0.3952], ["O", 0.5216, 0.6985, 0.6466], ["Si", 0.6594, 0.6686, 0.6546], ["O", 0.1569, 0.8609, 0.9772], ["O", 0.3462, 0.9954, 0.8326], ["O", 0.9396, 0.9625, 0.959], ["O", 0.2977, 0.8421, 0.6647], ["O", 0.1132, 0.5203, 0.5366], ["Sc", 0.8573, 0.5306, 0.7867], ["O", 0.9102, 0.5807, 0.4461], ["Sc", 0.8701, 0.1057, 0.6917], ["O", 0.7022, 0.8421, 0.0027], ["O", 0.9482, 0.4012, 0.9422], ["O", 0.834, 0.2474, 0.2784], ["Si", 0.4196, 0.7812, 0.0983], ["Sc", 0.9318, 0.6842, 0.265], ["Sc", 0.152, 0.7685, 0.1309], ["O", 0.3106, 0.8884, 0.4164], ["Sc", 0.7997, 0.1756, 0.4539], ["Sc", 0.6013, 0.6785, 0.3158], ["O", 0.1262, 0.2947, 0.6878], ["O", 0.9232, 0.518, 0.2021], ["O", 0.8962, 0.1949, 0.8367], ["O", 0.4912, 0.9498, 0.5922], ["O", 0.3195, 0.7368, 0.1886], ["Sc", 0.4224, 0.7955, 0.5234], ["O", 0.3555, 0.1146, 0.499], ["O", 0.3353, 0.2087, 0.713], ["Sc", 0.3161, 0.1546, 0.9028], ["Sc", 0.1671, 0.6985, 0.6374], ["O", 0.1, 0.8376, 0.7639], ["O", 0.632, 0.3514, 0.0285], ["O", 0.6785, 0.5193, 0.3488], ["Sc", 0.2907, 0.5528, 0.9271], ["Sc", 0.9993, 0.804, 0.9204], ["O", 0.6378, 0.8244, 0.4057], ["Sc", 0.7612, 0.9181, 0.3063], ["O", 0.453, 0.5276, 0.848], ["O", 0.2906, 0.0936, 0.0666], ["Sc", 0.2778, 0.8337, 0.8471], ["O", 0.7339, 0.7875, 0.613], ["O", 0.9726, 0.654, 0.6469], ["O", 0.3321, 0.419, 0.648], ["O", 0.1618, 0.5903, 0.0356], ["Si", 0.6558, 0.4511, 0.4705], ["Sc", 0.0491, 0.2816, 0.853], ["O", 0.7005, 0.6261, 0.7787], ["O", 0.7051, 0.6, 0.0202], ["O", 0.6795, 0.5536, 0.5693], ["O", 0.9279, 0.9353, 0.6614], ["O", 0.0808, 0.8373, 0.5387], ["O", 0.1383, 0.1516, 0.9121], ["Sc", 0.6137, 0.4999, 0.9102], ["O", 0.4676, 0.2355, 0.9204], ["Sc", 0.0965, 0.0393, 0.044], ["Sc", 0.3974, 0.5788, 0.691], ["O", 0.2201, 0.5096, 0.3316], ["O", 0.2542, 0.6404, 0.783], ["O", 0.7375, 0.4055, 0.832], ["O", 0.5449, 0.7197, 0.1349], ["O", 0.1629, 0.066, 0.4018], ["Sc", 0.0613, 0.9224, 0.3483], ["O", 0.1113, 0.9395, 0.1889], ["Sc", 0.8989, 0.7777, 0.5464], ["Sc", 0.3423, 0.0186, 0.661], ["O", 0.8947, 0.8272, 0.3814], ["Sc", 0.3933, 0.2917, 0.5306], ["O", 0.303, 0.6531, 0.5428], ["Sc", 0.778, 0.9984, 0.0028], ["O", 0.3757, 0.7381, 0.9722], ["O", 0.9479, 0.6367, 0.8901], ["O", 0.7502, 0.7449, 0.2057], ["Sc", 0.8728, 0.4177, 0.3332], ["O", 0.4421, 0.9242, 0.1098], ["O", 0.9446, 0.1682, 0.551], ["Si", 0.0705, 0.9237, 0.6553], ["O", 0.2361, 0.3782, 0.8611], ["O", 0.98, 0.7302, 0.0999], ["O", 0.1454, 0.0453, 0.6441], ["O", 0.5127, 0.1496, 0.1213], ["Si", 0.6847, 0.7267, 0.0807], ["O", 0.6947, 0.0464, 0.4022], ["O", 0.2337, 0.3196, 0.466], ["Sc", 0.275, 0.6751, 0.3532], ["O", 0.1024, 0.7366, 0.3029], ["O", 0.7274, 0.0985, 0.6134], ["Sc", 0.7966, 0.2994, 0.9444], ["O", 0.9786, 0.1552, 0.1158], ["O", 0.7586, 0.352, 0.4696], ["O", 0.6845, 0.1443, 0.9622], ["Si", 0.4008, 0.0603, 0.1434], ["O", 0.0292, 0.3638, 0.3982], ["O", 0.5297, 0.3877, 0.4914], ["Si", 0.9715, 0.5319, 0.5627], ["O", 0.7858, 0.0352, 0.1686]]}, "run_times": ["r²SCAN and HSE06 on the channel's crystal in our DFT code (8 atoms): 8 s on 16 vCPUs (Intel Xeon).", "melt and quench of the insulator on the channel with PET-MAD, 10 runs (286 atoms): 1,022 to 4,413 s each on 16 vCPUs (AMD EPYC, Intel Xeon).", "r²SCAN relaxation of the stack in our DFT code, 10 runs (382 atoms): 162 to 397 s each on 16 vCPUs (AMD EPYC, Intel Xeon).", "melt, quench and vibrations of the glass with PET-MAD, on its energy's gradient, 6 runs (106 atoms): 4,862 to 5,026 s each on 4 vCPUs (AMD EPYC).", "r²SCAN relaxation of the glass in our DFT code, 6 runs (106 atoms): 108 to 220 s each on 16 vCPUs (AMD EPYC, Intel Xeon).", "levels of the glass in our DFT code, once with HSE06 and twice with dielectric-dependent PBE0, 6 runs (106 atoms): 182 to 493 s each on 16 vCPUs (AMD EPYC, Intel Xeon)."]}